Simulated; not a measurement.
{"formula": "Pd5Bi4", "space_group": "I4/m", "property": "Bader charges", "method": {"name": "r²SCAN, with Bader's analysis of the density", "program": "our DFT code", "known_error": "In our tests on over 100 crystals, our DFT code's and VASP's mean charges of an element differed by 0.01 e in the median, and by about 0.3 e at most, in perchlorates, where our DFT code's match a calculation with all the electrons."}, "notes": ["Sites are numbered by element in the order of the structure's list, and are given only where an element's atoms differ by 0.05 e or more.", "A Bader charge is not an oxidation state: in a salt it's usually smaller, and in an alloy it also counts how the atoms share the space.", "Our own script averages the atoms' charges, and gives any maximum of the density on a bond between two like atoms of a non-metal or metalloid to those atoms.", "Electrons between the atoms, as in an electride, count as an atom's unless the density has a maximum there.", "The values leave out spin–orbit coupling."], "structure": {"cell": {"a": 10.118, "c": 4.046}, "sites": [["Pd", "2a", 0, 0, 0], ["Pd", "8h", 0.3184, 0.4171, 0], ["Bi", "8h", 0.0912, 0.268, 0]], "relaxed_in": "r²SCAN", "starting_structure": "a calculated one from the Alexandria database"}, "values": {"mean_charges_e": {"Pd": -0.34, "Bi": 0.43}, "charges_of_unlike_sites_e": {"Pd1": -0.22, "Pd2": -0.37}, "mean_basin_volumes_Å3": {"Pd": 18.5, "Bi": 28.7}}, "ground_state": {"method": "r²SCAN", "program": "our DFT code", "energy_above_hull_meV_per_atom": 71, "magnetic_order": "none"}, "run_times": {"this_property": ["Our DFT code, r²SCAN single point with Bader charges (9 atoms, 648 k-points): 17 s on 16 vCPUs (Intel Xeon)."]}}